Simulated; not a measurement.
{"formula": "Ni4Pt5", "space_group": "I4/mmm", "property": "relaxed structure and formation energy", "method": {"name": "r²SCAN", "program": "dft", "known_error": "On magnetic metals in our tests, it missed measured formation enthalpies by 0.08 eV per atom and volumes by 2% on average. Its competing phases and elements may have used any of our builds. Put on one zero, their energies agreed within 0.13 meV per atom in nine of ten, but about one magnetic run in fifty ended in another state."}, "notes": ["A learned potential took the relaxation's first steps, and DFT finished it. No distortion of lower symmetry was looked for, except any that an order of spins or orbitals brings, so the crystal may be unstable against one.", "The values with spin–orbit coupling rest on a further run, with no atom moved and the spins started along c. All the others leave it out.", "The hull is built from a list of measured and predicted phases of these elements, in the same method. Most of those were relaxed by a learned potential and then loosely by DFT, which in a few left the potential's cell as it was.", "In our tests the cohesive energies of 22 transition metals missed by 0.4 eV per atom on average, and a compound carries its elements' errors in proportion.", "The states at the Fermi level are averaged over about 0.1 eV.", "A label such as Pt1 counts that element's sites, in the structure's order.", "The formation energy is relative to ferromagnetic fcc Ni and fcc Pt.", "r²SCAN can give a metal moments that are too large, or that the real one lacks, and can choose the wrong order."], "values": {"formation_energy_eV_per_atom": -0.078, "energy_above_hull_meV_per_atom": 52, "cohesive_energy_eV_per_atom": 5.3, "band_gap_eV": 0.0, "states_at_fermi_level_per_eV_per_atom": 0.67, "unenhanced_sommerfeld_coefficient_mJ_per_K2_per_mol_of_atoms": 1.57, "density_g_per_cm3": 16.48, "volume_Å3_per_atom": 13.55, "magnetic_order": "ferromagnetic", "kind_of_order_is_decided_in_this_method": true, "net_moment_μB_per_formula_unit": 4.78, "formation_energy_with_spin_orbit_eV_per_atom": -0.068, "band_gap_with_spin_orbit_eV": 0.0, "states_at_fermi_level_with_spin_orbit_per_eV_per_atom": 0.77, "dimensions_of_bonding": 3, "is_polar": false, "nearest_neighbours_Å": {"Ni–Ni": 2.48, "Pt–Pt": 2.62}, "neighbours": {"Ni": "5 Ni (1 at 2.48 and 4 at 2.61 Å) and 7 Pt (2 at 2.62, 4 at 2.73 and 1 at 2.74 Å) [cuboctahedron]", "Pt1": "8 Pt at 2.72 Å and 4 Ni at 2.74 Å [cuboctahedron]", "Pt2": "6 Pt (2 at 2.62 and 4 at 2.72 Å) and 6 Ni (2 at 2.62 and 4 at 2.73 Å) [cuboctahedron]"}, "lowest_mixture_of_other_formulas": [{"formula": "NiPt", "space_group": "P4/mmm", "share_of_atoms": 0.667, "formation_energy_eV_per_atom": -0.132, "structure_is_from": "the Materials Project"}, {"formula": "NiPt2", "space_group": "I4/mmm", "share_of_atoms": 0.333, "formation_energy_eV_per_atom": -0.125, "structure_is_from": "Alexandria"}], "energy_above_that_mixture_meV_per_atom": 52}, "structure": {"cell": {"a": 7.958, "c": 3.851}, "sites": [["Ni", "8i", 0.344, 0, 0], ["Pt", "2a", 0, 0, 0], ["Pt", "8h", 0.3288, 0.3288, 0]], "relaxed_in": "r²SCAN", "before_relaxation": {"source": "a calculated one from the Alexandria database", "space_group": "I4/mmm", "cell": {"a": 8.031, "c": 3.856}, "sites": [["Ni", "8i", 0.3433, 0, 0], ["Pt", "2a", 0, 0, 0], ["Pt", "8h", 0.3296, 0.3296, 0]]}}, "notes_on_the_results": {"notes": ["Another structure of this formula, one from Alexandria in space group C2/m, lies 12 meV per atom below the crystal. That structure has a formation energy of −0.090 eV per atom and 13.5 Å³ per atom, and is listed with 9 atoms in its primitive cell. On its own mesh of k-points, that structure's gap is zero in r²SCAN."]}, "run_times": {"relaxation_and_ground_state": ["The learned potential PET-OMat, first guess at the structure, which DFT may not use (9 atoms): 11 s on 4 vCPUs (AMD EPYC).", "r²SCAN single point, 6 runs (9 atoms): from 10 s (360 k-points, light settings) to 41 s (360 k-points, spin-polarised, light settings) on 4 vCPUs (AMD EPYC), summing to 2.1 min.", "r²SCAN single point, 12 runs (spin-polarised): from 13 s (18 atoms, 180 k-points, light settings) to 70 s (18 atoms, 648 k-points) on 16 vCPUs (AMD EPYC), summing to 4.8 min.", "r²SCAN relaxation, 3 runs (spin-polarised): from 15 s (9 atoms, 320 k-points, 5 steps) to 1.9 min (18 atoms, 648 k-points, 4 steps) on 16 vCPUs (AMD EPYC), summing to 2.8 min.", "r²SCAN single point with band energies (9 atoms, 1,296 k-points, bands at 229 k-points, spin-polarised): 31 s on 16 vCPUs (AMD EPYC).", "r²SCAN single point with density of states (9 atoms, 192 k-points, 1,536-point k-mesh for the density of states, spin-polarised): 13 s on 16 vCPUs (AMD EPYC).", "r²SCAN+SOC single point with density of states (9 atoms, 192 k-points, 1,536-point k-mesh for the density of states): 34 s on 16 vCPUs (AMD EPYC).", "Together these used 2.5 vCPU-hours."]}}